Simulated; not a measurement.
{"material": "amorphous Si₇₄Zr₂₁B₅ oxide", "family": "silicate glasses and oxynitrides", "design": {"base": "Si", "second": "B", "second_percent": 5, "third": "Zr", "third_percent": 21, "fourth": null, "fourth_percent": 0, "nitrogen": 0}, "nominal_atomic_percent": {"B": 1.68, "O": 66.39, "Si": 24.87, "Zr": 7.06}, "method": "One cell of this glass, which learned potentials quenched from the melt and DFT then relaxed. One cell's values scatter about the glass's. Springs kept the hot anions from pairing. So fast a quench leaves more disorder than a real glass has, and the composition may really crystallise or unmix. VASP then calculated the cells in r²SCAN+rVV10 at one k-point, without spin. A cell counts as relaxed if no force is over 0.15 eV/Å. A learned potential proposes how the ions follow a strain or a field, and directions in which it slides are pinned. That can leave one cell's modulus a fifth too high. The moduli are Voigt's averages, an upper bound. Neighbours are counted within 1.32 times the cation's usual distance to its three nearest anions, and their means are over the cations. The mean bond length averages each kind of bond's median. The formation energy is from the elements' crystals and molecules, whose runs had their own cutoff and k-meshes, with no correction. The electrons' responses are plain r²SCAN's. The spectrum is of independent electrons on a finer mesh, with the empty bands raised by HSE06's shift. Tauc's line is fitted where α is 30,000 to 200,000 per cm, and no gap is given where it ends well below the cells' lowest transitions. The index is at 633 nm, from ε∞ in a finite field, with that spectrum's dispersion.", "check_against_measurements": {"summary": "Against measurements on dense films and bulk glasses of oxides and oxynitrides, this method's mean error, and its root-mean-square error in a change, were: density 1% low and 5% (45 cases); Young's modulus 18% low and 21% (29 cases); index 1% high and 3% (34 cases); dielectric constant κ 3% low and 37% (76 cases); Tauc gap 13% low and 23% (31 cases, and 1 with no value). Over amorphous materials of all sorts, they were 1% high and 2% for 50 bond lengths, and 1% high and 13% for 53 coordination numbers. No formation energy or thermal conductivity was compared.", "properties": {"density": {"bar": "met", "least_change_taken_as_resolved": "12%"}, "Young's modulus": {"bar": "missed, with an error in a change of 21% (23% among films), against a bar of 11% and 64% for predicting no change", "least_change_taken_as_resolved": "26%"}, "refractive index": {"bar": "missed, with an error in a change of 4.1% among films, against a bar of 3.5% and 19% for predicting no change", "least_change_taken_as_resolved": "7%"}, "dielectric constant κ": {"bar": "missed, with an error in a change of 37% (45% among films), against a bar of 15% and 90% for predicting no change", "least_change_taken_as_resolved": "57%"}, "Tauc gap": {"bar": "missed, with an error in a change of 23%, against a bar of 9% and 39% for predicting no change", "least_change_taken_as_resolved": "26%"}, "mean bond length": {"bar": "missed, with an error in a change of 2.7% among films, against a bar of 2% and 22% for predicting no change", "least_change_taken_as_resolved": "4%"}, "mean coordination number": {"bar": "missed, with an error in a change of 13% (15% among films), against a bar of 10% and 69% for predicting no change", "least_change_taken_as_resolved": "17%"}}}, "atoms_in_the_cell": {"B": 2, "O": 67, "Si": 25, "Zr": 7}, "density_g_per_cm3": 2.865, "youngs_modulus_gpa": 79.159, "mean_coordination": 4.353, "mean_bond_length_angstrom": 1.745, "formation_energy_ev_per_atom": -3.076, "static_dielectric_constant": 5.904, "refractive_index": 1.612, "tauc_gap_ev": 5.758, "bulk_modulus_gpa": 50.501, "shear_modulus_gpa": 31.951, "electronic_dielectric_constant": 2.556, "hse06_gap_between_levels_at_gamma_ev": 5.542, "failures": [], "structure_from_the_learned_potential": {"cubic_cell_side_angstrom": 11.231, "positions_angstrom": {"B": [[3.391, 3.575, 8.303], [8.957, 10.044, 9.327]], "O": [[8.056, 2.02, 6.937], [1.482, 5.959, 3.444], [6.87, 7.269, 10.13], [9.318, 6.023, 10.495], [10.481, 4.362, 3.287], [10.429, 2.597, 1.155], [9.995, 1.662, 5.1], [8.863, 4.005, 5.378], [1.451, 1.634, 5.98], [5.558, 9.895, 3.753], [7.693, 8.234, 6.118], [2.989, 0.443, 10.153], [9.571, 11.185, 8.925], [5.681, 6.615, 6.833], [0.961, 9.211, 2.909], [2.888, 3.763, 7.043], [8.231, 9.351, 8.416], [0.648, 6.993, 10.172], [3.541, 2.903, 4.756], [5.302, 9.201, 6.405], [9.99, 9.27, 4.447], [5.591, 4.085, 11.007], [4.596, 0.87, 2.883], [8.662, 9.56, 1.979], [1.405, 3.556, 2.389], [8.641, 6.795, 8.131], [9.04, 9.573, 10.607], [2.479, 10.888, 1.434], [3.106, 7.919, 3.786], [5.664, 7.295, 1.517], [4.117, 5.643, 2.846], [5.443, 1.581, 0.408], [1.121, 3.972, 5.068], [1.168, 8.788, 5.452], [5.585, 2.824, 6.494], [6.356, 2.49, 8.973], [3.636, 10.703, 7.731], [7.766, 2.926, 0.627], [8.862, 0.595, 0.658], [4.747, 0.414, 5.455], [11.105, 10.861, 6.33], [7.188, 4.942, 9.114], [1.675, 2.5, 0.181], [2.817, 2.763, 9.173], [5.755, 3.467, 2.314], [2.894, 10.422, 4.209], [11.053, 10.355, 0.924], [7.375, 1.955, 4.431], [9.534, 2.341, 9.971], [4.556, 4.341, 8.551], [1.852, 8.582, 0.579], [10.641, 1.977, 7.549], [5.972, 7.411, 4.336], [0.622, 1.059, 9.528], [2.056, 9.175, 9.278], [0.262, 4.804, 0.261], [6.124, 0.34, 7.57], [3.463, 7.205, 10.339], [10.236, 8.483, 6.95], [5.828, 4.566, 4.676], [7.892, 7.274, 2.695], [7.937, 4.778, 3.06], [4.48, 9.81, 10.151], [3.337, 5.845, 5.357], [9.656, 6.425, 4.439], [10.589, 7.106, 1.322], [5.708, 9.761, 0.976]], "Si": [[9.134, 2.146, 0.316], [0.592, 3.402, 1.003], [9.171, 4.926, 4.067], [8.571, 2.409, 5.427], [2.243, 3.001, 5.665], [1.985, 7.902, 10.354], [6.533, 1.919, 7.456], [4.984, 10.727, 6.804], [10.894, 9.358, 5.762], [5.959, 3.98, 9.447], [11.113, 1.222, 6.189], [1.271, 9.818, 1.426], [4.396, 10.949, 4.013], [2.041, 9.057, 4.129], [3.236, 10.278, 9.227], [10.792, 6.258, 11.199], [6.127, 7.864, 5.899], [1.961, 1.723, 10.063], [8.03, 6.286, 9.526], [10.344, 1.35, 8.99], [0.815, 4.492, 3.571], [8.709, 8.206, 7.37], [3.05, 6.296, 3.818], [9.428, 10.326, 0.771], [6.155, 2.965, 0.84]], "Zr": [[6.186, 5.759, 2.991], [5.234, 7.986, 10.947], [4.363, 0.013, 0.774], [6.67, 8.831, 2.537], [5.48, 2.557, 4.183], [4.775, 4.935, 6.299], [9.771, 7.835, 3.037]]}}, "structure_relaxed_by_dft": {"cubic_cell_side_angstrom": 11.216, "positions_angstrom": {"B": [[3.385, 3.567, 8.298], [8.928, 10.039, 9.305]], "O": [[8.053, 2.005, 6.924], [1.483, 5.957, 3.415], [6.87, 7.254, 10.116], [9.306, 5.999, 10.484], [10.47, 4.36, 3.274], [10.432, 2.563, 1.169], [9.991, 1.652, 5.083], [8.86, 3.993, 5.372], [1.459, 1.638, 5.967], [5.538, 9.897, 3.752], [7.677, 8.215, 6.1], [2.977, 0.421, 10.15], [9.53, 11.193, 8.919], [5.666, 6.603, 6.83], [0.947, 9.194, 2.902], [2.877, 3.771, 7.042], [8.209, 9.349, 8.383], [0.645, 6.968, 10.158], [3.537, 2.929, 4.753], [5.285, 9.191, 6.4], [9.973, 9.273, 4.45], [5.582, 4.079, 10.993], [4.576, 0.883, 2.875], [8.653, 9.547, 1.976], [1.417, 3.531, 2.407], [8.628, 6.784, 8.115], [9.025, 9.553, 10.583], [2.475, 10.874, 1.444], [3.106, 7.92, 3.756], [5.678, 7.285, 1.522], [4.118, 5.627, 2.827], [5.463, 1.57, 0.411], [1.114, 3.99, 5.074], [1.166, 8.758, 5.444], [5.58, 2.818, 6.483], [6.349, 2.481, 8.965], [3.618, 10.702, 7.717], [7.77, 2.945, 0.635], [8.828, 0.595, 0.642], [4.73, 0.431, 5.446], [11.1, 10.846, 6.335], [7.185, 4.925, 9.094], [1.687, 2.499, 0.178], [2.828, 2.727, 9.15], [5.75, 3.463, 2.314], [2.871, 10.416, 4.213], [11.032, 10.346, 0.91], [7.365, 1.945, 4.416], [9.532, 2.363, 9.962], [4.548, 4.333, 8.548], [1.846, 8.571, 0.577], [10.632, 1.985, 7.535], [5.945, 7.413, 4.327], [0.616, 1.049, 9.516], [2.048, 9.152, 9.26], [0.258, 4.788, 0.286], [6.115, 0.336, 7.56], [3.457, 7.181, 10.333], [10.224, 8.468, 6.945], [5.822, 4.565, 4.672], [7.888, 7.271, 2.734], [7.933, 4.776, 3.058], [4.486, 9.787, 10.124], [3.329, 5.845, 5.335], [9.661, 6.419, 4.444], [10.572, 7.103, 1.317], [5.693, 9.737, 0.978]], "Si": [[9.129, 2.146, 0.32], [0.604, 3.384, 1.016], [9.167, 4.921, 4.065], [8.565, 2.396, 5.413], [2.239, 3.017, 5.665], [1.978, 7.88, 10.342], [6.529, 1.912, 7.446], [4.969, 10.72, 6.792], [10.884, 9.346, 5.764], [5.952, 3.972, 9.432], [11.107, 1.222, 6.179], [1.262, 9.81, 1.422], [4.37, 10.946, 4.007], [2.031, 9.043, 4.12], [3.231, 10.256, 9.213], [10.777, 6.237, 11.189], [6.107, 7.853, 5.892], [1.96, 1.709, 10.049], [8.026, 6.268, 9.511], [10.324, 1.359, 8.977], [0.817, 4.491, 3.567], [8.692, 8.193, 7.352], [3.051, 6.293, 3.793], [9.407, 10.314, 0.76], [6.158, 2.966, 0.841]], "Zr": [[6.182, 5.756, 2.987], [5.229, 7.965, 10.932], [4.362, 0.015, 0.778], [6.666, 8.829, 2.546], [5.471, 2.552, 4.173], [4.756, 4.929, 6.285], [9.774, 7.831, 3.043]]}}, "run_times": ["melt and quench on the learned potential PET-MAD-S 1.6 (with VASP's single points, to correct its pressure), 6 runs (99 to 101 atoms): 5,961 to 8,568 s each on 4 vCPUs (AMD EPYC).", "r²SCAN+rVV10 relaxation in VASP, 6 runs (99 to 101 atoms): 297 to 749 s each on 16 vCPUs (AMD EPYC).", "r²SCAN response to a field in VASP, 4 runs (101 atoms): 741 to 2,112 s each on 16 vCPUs (AMD EPYC, Intel Xeon).", "r²SCAN response to a field in VASP (again, by damped steps, as the Born charges had missed their sum rule), 2 runs (101 atoms): 1,234 to 1,772 s each on 16 vCPUs (AMD EPYC, Intel Xeon).", "r²SCAN+rVV10 force constants in VASP, 4 runs (101 atoms): 522 to 845 s each on 16 vCPUs (AMD EPYC).", "r²SCAN+rVV10 elastic constants in VASP, 6 runs (99 to 101 atoms): 733 to 1,701 s each on 16 vCPUs (AMD EPYC, Intel Xeon).", "HSE06 levels in VASP, 4 runs (101 atoms): 195 to 300 s each on 16 vCPUs (AMD EPYC).", "r²SCAN optical spectrum in VASP, 4 runs (101 atoms): 468 to 738 s each on 16 vCPUs (AMD EPYC)."]}